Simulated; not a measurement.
{"formula": "YCl3", "space_group": "C2/m", "property": "infrared spectrum", "method": {"name": "r²SCAN+rVV10, from the harmonic vibrations at Γ and the Born charges, with the response to a field in r²SCAN", "program": "dft", "known_error": "In our tests of r²SCAN on 200 measured infrared and Raman lines of 41 crystals, half of the frequencies were within 1.6% and nine in ten within 7%, soft ones worst, but no intensity was compared with a measurement."}, "notes": ["By symmetry, the optical modes are 6Ag + 6Bg, seen in Raman spectra alone; and 4Au + 5Bu, seen in infrared spectra alone.", "Only a few kinds of bond are examined in naming a mode's motion, so it may also stretch others.", "The lines are at their harmonic, transverse frequencies. Stability away from Γ wasn't calculated. Intensities are areas, averaged over directions and for a mole of the formula as it's written. A relative one has the largest as 100, and is null where symmetry forbids the line. Brackets give the direction of the field that is absorbed. Only the main shares of the kinetic energy are given.", "The remaining notes are on the crystal's structure and ground state.", "A real form can lie above another if it is made at high pressure or temperature. DFT can also misrank two forms, as r²SCAN puts rutile above anatase, and hcp Co above bcc.", "The gap of a halide in r²SCAN+rVV10 is typically 25 to 35% too narrow, by our tests."], "caution": "Some of these results are doubtful; see the notes after them.", "structure": {"cell": {"a": 6.855, "b": 11.826, "c": 6.332, "beta": 110.98}, "sites": [["Y", "4g", 0, 0.1663, 0], ["Cl", "4i", 0.22, 0, 0.2527], ["Cl", "8j", 0.2408, 0.178, 0.755]], "relaxed_in": "r²SCAN+rVV10", "starting_structure": "a measured one from the Crystallography Open Database"}, "values": {"infrared_active_lines": 9, "strongest_line_cm-1": 234, "its_intensity_km_per_mol": 213, "total_intensity_km_per_mol": 776, "highest_polar_longitudinal_frequency_cm-1": 311, "lines": [{"frequency_cm-1": 51, "symmetry": "Bg", "relative_intensity": null, "raman_active": true, "kinetic_energy": "Y 62%, Cl 38%"}, {"frequency_cm-1": 64, "symmetry": "Bu (⊥ b)", "relative_intensity": 2, "raman_active": false, "kinetic_energy": "Cl 92%"}, {"frequency_cm-1": 65, "symmetry": "Bg", "relative_intensity": null, "raman_active": true, "kinetic_energy": "Cl 88%"}, {"frequency_cm-1": 69, "symmetry": "Ag", "relative_intensity": null, "raman_active": true, "kinetic_energy": "Cl 100%"}, {"frequency_cm-1": 94, "symmetry": "Ag", "relative_intensity": null, "raman_active": true, "kinetic_energy": "Cl 100%"}, {"frequency_cm-1": 105, "symmetry": "Bu (⊥ b)", "relative_intensity": 10, "raman_active": false, "kinetic_energy": "Cl 85%"}, {"frequency_cm-1": 110, "symmetry": "Au (∥ b)", "relative_intensity": 12, "raman_active": false, "kinetic_energy": "Cl 85%, Y 15%"}, {"frequency_cm-1": 140, "symmetry": "Bg", "relative_intensity": null, "raman_active": true, "kinetic_energy": "Y 62%, Cl 38%"}, {"frequency_cm-1": 141, "symmetry": "Ag", "relative_intensity": null, "raman_active": true, "kinetic_energy": "Y 61%, Cl 39%"}, {"frequency_cm-1": 206, "symmetry": "Bg", "relative_intensity": null, "raman_active": true, "kinetic_energy": "Cl 97%", "motion": "stretches Y–Cl"}, {"frequency_cm-1": 208, "symmetry": "Au (∥ b)", "relative_intensity": 36, "raman_active": false, "kinetic_energy": "Cl 95%", "motion": "stretches Y–Cl"}, {"frequency_cm-1": 210, "symmetry": "Bu (⊥ b)", "relative_intensity": 41, "raman_active": false, "kinetic_energy": "Cl 94%", "motion": "stretches Y–Cl"}, {"frequency_cm-1": 211, "symmetry": "Ag", "relative_intensity": null, "raman_active": true, "kinetic_energy": "Cl 98%", "motion": "stretches Y–Cl"}, {"frequency_cm-1": 225, "symmetry": "Bg", "relative_intensity": null, "raman_active": true, "kinetic_energy": "Cl 74%, Y 26%", "motion": "stretches Y–Cl"}, {"frequency_cm-1": 234, "symmetry": "Bu (⊥ b)", "relative_intensity": 97, "raman_active": false, "kinetic_energy": "Cl 67%, Y 33%", "motion": "stretches Y–Cl"}, {"frequency_cm-1": 234, "symmetry": "Au (∥ b)", "relative_intensity": 100, "raman_active": false, "kinetic_energy": "Cl 66%, Y 34%", "motion": "stretches Y–Cl"}, {"frequency_cm-1": 256, "symmetry": "Ag", "relative_intensity": null, "raman_active": true, "kinetic_energy": "Cl 100%"}, {"frequency_cm-1": 264, "symmetry": "Au (∥ b)", "relative_intensity": 1, "raman_active": false, "kinetic_energy": "Cl 100%", "motion": "stretches Y–Cl"}, {"frequency_cm-1": 272, "symmetry": "Ag", "relative_intensity": null, "raman_active": true, "kinetic_energy": "Cl 63%, Y 37%", "motion": "stretches Y–Cl"}, {"frequency_cm-1": 273, "symmetry": "Bg", "relative_intensity": null, "raman_active": true, "kinetic_energy": "Cl 65%, Y 35%", "motion": "stretches Y–Cl"}, {"frequency_cm-1": 273, "symmetry": "Bu (⊥ b)", "relative_intensity": 65, "raman_active": false, "kinetic_energy": "Cl 53%, Y 47%", "motion": "stretches Y–Cl"}]}, "ground_state": {"method": "r²SCAN+rVV10", "program": "dft", "energy_above_hull_meV_per_atom": 29, "magnetic_order": "none"}, "notes_on_the_results": {"notes": ["The second strongest line, at 234 cm⁻¹, is 97% as strong as the strongest, so a small error could make them change places.", "The Born charges, as means over directions and each element's atoms, are 3.38 for Y and −1.13 for Cl. A line's dipole needn't follow from the mean Born charges, since their principal values run from 2.62 to 3.78 for Y and from −1.84 to −0.50 for Cl.", "The remaining notes are on the crystal's structure and ground state.", "The crystal lies 29 meV per atom above another structure of this formula, one from our own calculations in space group Cmcm."]}, "run_times": {"this_property": ["r²SCAN+rVV10 finite-difference Γ-point phonons with their ground state (8 atoms, 36 k-points): 22 s on 16 vCPUs (AMD EPYC).", "r²SCAN DFPT permittivity and Born charges with their ground state (8 atoms, 36 k-points, further k-points of its own for the field's response): 9 s on 16 vCPUs (AMD EPYC).", "Together these used 8.3 vCPU-minutes."]}}